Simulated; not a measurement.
{"formula": "Pt6ZnSn", "space_group": "P4/mmm", "property": "electric field gradients and quadrupole couplings", "method": {"name": "r²SCAN", "program": "dft", "known_error": "These runs use's own PAW data, which differ from the ground state's."}, "notes": ["The gradients are for atoms at rest. Vzz is the tensor's principal value of largest size. A coupling is the size of eQVzz/h, for the isotope's tabulated quadrupole moment Q (Stone, IAEA, INDC(NDS)-0833, 2021). A site's number counts its element's sites in the structure's order.", "Spin–orbit coupling is left out, which can move the gradients at and beside Pt and Sn. In our tests it moved some heavy elements' by next to nothing, and Bi's in Bi₂Se₃ by over half."], "caution": "Some of these results are doubtful; see the notes after them.", "values": {"sites": {"Pt1": {"Vzz_1e21_V_per_m2": -6.72, "asymmetry": 0.0, "Vzz_axis": "along c"}, "Pt2": {"Vzz_1e21_V_per_m2": -14.9, "asymmetry": 0.0, "Vzz_axis": "along c"}, "Pt3": {"Vzz_1e21_V_per_m2": -10.9, "asymmetry": 0.08, "Vzz_axis": "at right angles to c"}, "Zn": {"Vzz_1e21_V_per_m2": -0.09, "asymmetry": 0.0, "isotope": "67Zn", "quadrupole_coupling_size_MHz": 0.266, "highest_NQR_line_MHz": 0.08}, "Sn": {"Vzz_1e21_V_per_m2": 1.98, "asymmetry": 0.0}}}, "structure": {"cell": {"a": 3.961, "c": 7.92}, "sites": [["Pt", "1a", 0, 0, 0], ["Pt", "1b", 0, 0, 0.5], ["Pt", "4i", 0, 0.5, 0.2405], ["Zn", "1c", 0.5, 0.5, 0], ["Sn", "1d", 0.5, 0.5, 0.5]], "relaxed_in": "r²SCAN", "starting_structure": "a calculated one from the Alexandria database"}, "ground_state": {"method": "r²SCAN", "program": "dft", "energy_above_hull_meV_per_atom": 3, "magnetic_order": "none"}, "notes_on_the_results": {"notes": ["By Löwdin's projections in the DFT code, Pt1's d orbitals hold 9.01 electrons, and dxy + dx²−y² − (dxz + dyz)/2 − dz² is +0.14, with z along the axis of Vzz; Pt2's d orbitals hold 9.06 electrons, and dxy + dx²−y² − (dxz + dyz)/2 − dz² is +0.02, with z along the axis of Vzz; Pt3's d orbitals hold 9.04 electrons, and dxy + dx²−y² − (dxz + dyz)/2 − dz² is +0.09, with z along the axis of Vzz. These counts move charge from anions to cations, so they compare only between sites with like neighbours, and to about 0.03 electron. A positive imbalance makes Vzz more positive, but uneven p orbitals, which aren't counted, often outweigh it.", "The gradient at Pt1, Pt2 and Pt3 is what is left of large parts that cancel.", "At Zn and Sn, a coarser mesh of k-points may change the gradient by up to a quarter, or by 0.04 × 10²¹ V/m² where it is small.", "We haven't compared a gradient at Pt1, Pt2 and Pt3 with measurement, so the known error doesn't cover it."]}, "run_times": {"this_property": ["r²SCAN single point with electric field gradients (8 atoms, 3,150 k-points): 30 s on 4 vCPUs (AMD EPYC).", "r²SCAN single point with electric field gradients on a coarser k-mesh as a check (8 atoms, 1,536 k-points): 44 s on 4 vCPUs (Intel Xeon).", "r²SCAN single point (8 atoms, 810 k-points): 22 s on 4 vCPUs (AMD EPYC).", "Together these used 6.4 vCPU-minutes."]}}